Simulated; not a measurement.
{"material": "amorphous SiO₂/largely crystalline HfO₂ with an oxide layer of 50% Mg and 50% Po, at 10.9×10¹⁴ cations/cm²", "family": "thinner and thicker dipole layers between amorphous silica and largely crystalline hafnia", "design": {"dopant": "Mg", "codopant": "Po", "share": 50, "cations": 12}, "added_cations_1e14_per_cm2": {"Mg": 5.44, "Po": 5.44}, "method": "Learned potentials made this structure. NEP89 quenched the two films, and PET-MAD relaxed them, and then, with every mass set to 25 u, melted the middle of the stack at 5000 K, held it at 3200 K for 4.5 ps, cooled it to 1400 K in 9 ps and then to 100 K, and relaxed it. r²SCAN at 500 eV (PAW, Γ point, dipole correction) then relaxed it for up to 12 steps, towards 0.12 eV/Å. Atoms tagged 0 stayed where the potentials put them, and those tagged 2 moved as one body. The undoped stacks' and crystalline oxides' values were calculated beforehand in the DFT code, with the same PAW files. A threshold shift is the vacuum step of a blank, which is the same stack with a layer of HfO₂, less this stack's. The blank's layer has as many cations as this one. What HSE06 adds to the blank is taken from a blank with eight. No cell was tested for whether bonds still join the silica to the hafnia.", "check_against_measurements": "At this dose the method failed its check. With La, Al and Y, mean shifts from the blank were 0.37 V off, where predicting no shift gives 0.29, though the three came out in the measured order. From the stack with no layer, which wasn't the check's zero, they were 0.20 V off. The measured values were interpolated or scaled from other doses, and the other elements and quantities are unchecked at this one. Measured with Mg alone, in other stacks: −0.2 V (Ritzenthaler et al., ICICDT 2015) and −0.5 V (Sato et al., VLSI Symposium 2008), both at unknown doses. No measured shift was compared for Po.", "limits": "There is no silicon channel, gate metal or fixed charge, and the layer was put at the interface by hand. The potentials have no explicit long-range electrostatics. PET-MAD's energies favour large dipoles more than r²SCAN's do, so it probably exaggerates differences between layers. The slab's free faces can set its gap. The melt's height is fixed by an assumed volume for each oxide, which the added thickness mostly repeats.", "note": "This is one small glass. Its step scatters from glass to glass by 0.6 to 1.2 V, depending on the layer, so only the mean of many is a prediction. A state's shares are as the DFT code divides it among the atoms, and another division would give other shares.", "zero_of_the_shifts": "The blank only adds HfO₂ to HfO₂, which should shift nothing, yet its vacuum step lies 0.41 ± 0.05 V from that of the stack with no layer, for an unknown cause. So the zero of these shifts is unsure by about that much, and those from the blank were mostly more negative than the measured ones.", "threshold_shift_of_all_cells_V": {"mean": -0.661, "standard_error": 0.072, "cells": 127, "mean_from_the_stack_with_no_layer": -0.252}, "r2SCAN": {"vacuum_step_hafnia_less_silica_eV": -0.71, "slab_gap_eV": 2.986, "highest_filled_state_shares": {"O": 0.95, "Si": 0.0, "Hf": 0.04, "Mg": 0.0, "Po": 0.0}, "lowest_empty_state_shares": {"O": 0.47, "Si": 0.01, "Hf": 0.01, "Mg": 0.02, "Po": 0.49}, "threshold_shift_V": -0.527, "largest_force_left_eV_per_angstrom": 0.095, "dopants": {"Mg": {"effective_coordination_number": 4.19, "oxygen_bond_angstrom": 2.015, "share_of_its_oxygens_on_Si": 0.42, "share_of_its_oxygens_on_Hf": 0.32}, "Po": {"effective_coordination_number": 3.72, "oxygen_bond_angstrom": 2.084, "share_of_its_oxygens_on_Si": 0.17, "share_of_its_oxygens_on_Hf": 0.39}}, "Si_O_Si_bridges": 43, "oxygens_on_one_Si": 10, "O_O_bonds": 0}, "structure_from_the_learned_potentials": {"cell_angstrom": [10.5, 10.5, 30.0], "elements": "O Si O O Si Si O O O O O Si O Si O Si O O Si O O O O Si Si O Si O Si O Si O O O Si Si O O Si O O O Si O Si O Si Si Si O O O Si Si O O O Si O O O O O O O Si O O O O O O O O O Hf Hf O O O O O O O O Hf O O O O O O O Hf O O O O O O Hf Hf O O O O Hf O Hf Hf O O O Hf Hf O O O O Hf O O O Hf O Hf O O O Hf Hf Hf O Hf O Hf O Hf Hf Hf Hf O O Hf Mg O O O O Mg Po O O Po O Mg Po O Mg Mg O O Po Po O O O Mg O O Po O O O", "tags": "100000110010011000101101101111001010101110010001001100001110001000001010212211122222122112221212211112211111122111121221112122222222221111221111111111111111111111111111111111", "positions_angstrom": [[8.453, 9.314, 9.628], [5.124, 1.172, 6.228], [5.323, 3.706, 8.566], [8.865, 1.651, 5.93], [7.66, 2.62, 6.449], [10.136, 1.412, 6.9], [4.946, 1.153, 12.523], [3.559, 0.555, 10.399], [8.237, 4.099, 6.197], [4.528, 6.225, 8.572], [2.754, 4.837, 14.445], [8.641, 9.618, 8.057], [7.549, 8.554, 5.206], [3.441, 1.191, 11.903], [3.078, 2.81, 11.883], [0.167, 6.698, 8.592], [8.772, 8.165, 7.355], [3.753, 8.69, 9.032], [2.787, 9.958, 9.457], [9.89, 0.076, 7.779], [9.661, 4.073, 10.084], [6.162, 1.887, 10.298], [0.75, 8.021, 7.795], [7.532, 10.44, 16.049], [8.854, 7.127, 12.819], [2.434, 0.303, 8.091], [7.264, 8.745, 10.587], [7.879, 7.786, 11.697], [2.246, 3.689, 10.818], [3.33, 4.534, 9.996], [5.025, 7.752, 8.616], [9.002, 6.321, 5.387], [7.596, 1.597, 12.45], [10.246, 2.674, 7.929], [8.642, 1.144, 13.608], [6.013, 2.256, 8.762], [10.019, 0.482, 13.128], [3.163, 4.462, 7.168], [10.294, 2.64, 9.563], [1.223, 4.758, 11.548], [6.499, 9.965, 11.287], [3.552, 1.296, 5.847], [1.809, 5.321, 6.866], [7.99, 6.87, 14.15], [9.44, 5.14, 6.415], [1.423, 5.681, 8.419], [2.34, 0.419, 6.481], [10.219, 5.213, 11.052], [8.935, 7.883, 5.747], [7.305, 10.165, 7.333], [1.524, 9.419, 10.352], [7.824, 0.018, 14.47], [4.047, 4.688, 8.56], [1.264, 8.144, 6.246], [5.156, 1.198, 7.865], [0.493, 4.634, 6.146], [6.203, 7.894, 9.708], [6.328, 1.023, 11.657], [9.785, 1.377, 10.326], [9.471, 5.82, 7.893], [0.996, 1.225, 6.076], [10.416, 8.448, 5.342], [9.239, 5.596, 12.246], [2.024, 6.709, 6.0], [6.22, 2.295, 5.737], [6.49, 9.203, 6.285], [7.465, 2.416, 8.053], [5.609, 8.139, 7.14], [10.478, 6.703, 10.225], [2.268, 9.375, 5.959], [1.419, 2.726, 9.859], [5.518, 10.246, 5.55], [4.483, 4.998, 24.744], [2.869, 3.576, 19.648], [6.968, 10.247, 22.977], [8.442, 3.248, 24.364], [9.575, 6.728, 20.531], [3.304, 9.633, 18.813], [2.672, 7.244, 12.739], [1.718, 3.244, 22.978], [4.485, 8.496, 24.741], [6.965, 3.248, 22.981], [9.69, 3.256, 22.776], [4.486, 1.497, 24.741], [5.701, 8.49, 21.128], [5.853, 4.998, 23.271], [4.443, 10.249, 22.784], [7.78, 8.872, 16.467], [0.364, 1.551, 21.153], [1.718, 6.744, 22.98], [2.043, 1.492, 24.791], [9.738, 1.499, 24.73], [9.83, 6.769, 16.289], [0.604, 4.995, 23.263], [8.287, 7.012, 18.711], [7.297, 8.498, 24.792], [2.042, 4.992, 24.793], [10.248, 4.542, 15.181], [0.272, 2.953, 18.963], [3.165, 10.081, 15.588], [1.87, 1.747, 19.25], [0.607, 8.493, 23.261], [4.439, 6.75, 22.786], [5.164, 4.999, 21.197], [0.429, 8.531, 21.148], [3.192, 8.559, 21.109], [9.75, 10.273, 20.577], [3.179, 1.301, 20.676], [9.596, 8.381, 17.462], [0.608, 1.494, 23.26], [7.298, 1.496, 24.791], [1.214, 1.58, 15.375], [8.38, 8.36, 21.004], [1.863, 8.455, 19.619], [4.522, 3.119, 20.656], [2.043, 8.495, 24.792], [5.787, 10.035, 19.013], [6.967, 6.747, 22.982], [1.72, 10.245, 22.975], [4.406, 6.824, 20.685], [5.041, 8.127, 16.731], [5.987, 3.501, 19.222], [9.736, 5.0, 24.737], [9.777, 3.379, 20.598], [9.738, 8.496, 24.732], [8.444, 6.746, 24.365], [4.438, 3.253, 22.786], [9.69, 6.748, 22.776], [7.296, 4.997, 24.794], [3.188, 3.243, 24.37], [8.444, 10.246, 24.362], [5.855, 1.497, 23.27], [9.693, 10.248, 22.776], [3.19, 10.243, 24.367], [5.646, 1.428, 21.125], [7.094, 5.244, 18.511], [8.685, 9.67, 18.915], [7.042, 8.474, 19.513], [3.19, 6.743, 24.37], [5.856, 8.498, 23.269], [4.436, 10.211, 20.612], [8.509, 1.668, 20.172], [8.537, 0.938, 16.88], [4.424, 9.91, 17.136], [1.227, 7.878, 11.578], [6.025, 0.436, 16.398], [8.902, 2.464, 14.539], [10.284, 7.876, 12.907], [2.866, 6.606, 19.444], [6.59, 7.472, 15.546], [1.018, 6.241, 15.15], [0.233, 7.395, 18.924], [0.826, 10.341, 19.284], [7.214, 1.829, 18.564], [4.156, 4.537, 17.175], [8.5, 5.514, 15.461], [10.099, 2.688, 16.243], [2.213, 0.466, 12.636], [2.418, 5.014, 18.325], [0.472, 0.373, 11.439], [3.34, 1.557, 17.702], [6.966, 5.778, 16.611], [1.342, 10.145, 14.716], [3.954, 5.778, 13.093], [8.12, 3.497, 17.74], [1.661, 3.643, 16.938], [0.323, 5.085, 21.131], [4.2, 6.385, 16.435], [4.967, 6.589, 14.584], [8.458, 4.941, 20.152], [3.362, 2.964, 16.156], [2.197, 6.466, 16.75], [0.391, 9.434, 16.441], [5.812, 6.739, 19.215]]}, "structure_after_r2SCAN": {"cell_angstrom": [10.5, 10.5, 30.0], "elements": "O Si O O Si Si O O O O O Si O Si O Si O O Si O O O O Si Si O Si O Si O Si O O O Si Si O O Si O O O Si O Si O Si Si Si O O O Si Si O O O Si O O O O O O O Si O O O O O O O O O Hf Hf O O O O O O O O Hf O O O O O O O Hf O O O O O O Hf Hf O O O O Hf O Hf Hf O O O Hf Hf O O O O Hf O O O Hf O Hf O O O Hf Hf Hf O Hf O Hf O Hf Hf Hf Hf O O Hf Mg O O O O Mg Po O O Po O Mg Po O Mg Mg O O Po Po O O O Mg O O Po O O O", "tags": "100000110010011000101101101111001010101110010001001100001110001000001010212211122222122112221212211112211111122111121221112122222222221111221111111111111111111111111111111111", "positions_angstrom": [[8.453, 9.318, 9.626], [5.124, 1.172, 6.228], [5.323, 3.706, 8.566], [8.865, 1.651, 5.93], [7.66, 2.62, 6.449], [10.136, 1.412, 6.9], [4.957, 1.145, 12.522], [3.592, 0.562, 10.379], [8.237, 4.099, 6.197], [4.528, 6.225, 8.572], [2.842, 4.906, 14.339], [8.641, 9.618, 8.057], [7.549, 8.554, 5.206], [3.464, 1.202, 11.879], [3.116, 2.822, 11.872], [0.167, 6.698, 8.592], [8.772, 8.165, 7.355], [3.753, 8.69, 9.032], [2.8, 9.967, 9.45], [9.89, 0.076, 7.779], [9.672, 4.091, 10.087], [6.16, 1.886, 10.298], [0.75, 8.021, 7.795], [7.616, 10.498, 16.031], [8.891, 7.166, 12.798], [2.434, 0.303, 8.091], [7.269, 8.751, 10.584], [7.896, 7.776, 11.67], [2.245, 3.684, 10.828], [3.31, 4.526, 9.979], [5.025, 7.752, 8.616], [9.002, 6.321, 5.387], [7.588, 1.647, 12.456], [10.246, 2.674, 7.929], [8.663, 1.192, 13.595], [6.013, 2.256, 8.762], [10.037, 0.549, 13.095], [3.163, 4.462, 7.168], [10.274, 2.645, 9.564], [1.238, 4.766, 11.553], [6.53, 9.973, 11.309], [3.552, 1.296, 5.847], [1.809, 5.321, 6.866], [8.041, 6.929, 14.136], [9.44, 5.14, 6.415], [1.423, 5.681, 8.419], [2.34, 0.419, 6.481], [10.242, 5.228, 11.053], [8.935, 7.883, 5.747], [7.305, 10.165, 7.333], [1.524, 9.462, 10.334], [7.872, 0.032, 14.443], [4.047, 4.688, 8.56], [1.264, 8.144, 6.246], [5.156, 1.198, 7.865], [0.493, 4.634, 6.146], [6.192, 7.91, 9.716], [6.342, 1.032, 11.662], [9.727, 1.384, 10.302], [9.471, 5.82, 7.893], [0.996, 1.225, 6.076], [10.416, 8.448, 5.342], [9.275, 5.625, 12.252], [2.024, 6.709, 6.0], [6.22, 2.295, 5.737], [6.49, 9.203, 6.285], [7.465, 2.416, 8.053], [5.609, 8.139, 7.14], [10.495, 6.712, 10.222], [2.268, 9.375, 5.959], [1.394, 2.694, 9.914], [5.518, 10.246, 5.55], [4.605, 5.066, 24.666], [2.947, 3.634, 19.583], [7.089, 10.315, 22.899], [8.564, 3.315, 24.285], [9.68, 6.786, 20.472], [3.403, 9.737, 18.758], [2.727, 7.326, 12.671], [1.839, 3.312, 22.9], [4.607, 8.564, 24.663], [7.086, 3.316, 22.903], [9.812, 3.324, 22.698], [4.607, 1.565, 24.663], [5.807, 8.556, 21.041], [5.974, 5.066, 23.193], [4.564, 10.317, 22.706], [7.841, 8.931, 16.466], [0.505, 1.621, 21.059], [1.839, 6.812, 22.902], [2.165, 1.56, 24.713], [9.859, 1.567, 24.652], [9.884, 6.788, 16.261], [0.726, 5.062, 23.185], [8.388, 7.054, 18.665], [7.419, 8.566, 24.714], [2.164, 5.06, 24.715], [10.264, 4.566, 15.116], [0.364, 2.997, 18.866], [3.244, 10.201, 15.514], [1.948, 1.78, 19.24], [0.729, 8.561, 23.182], [4.561, 6.817, 22.707], [5.276, 5.062, 21.099], [0.536, 8.587, 21.068], [3.298, 8.628, 21.041], [9.851, 10.327, 20.514], [3.298, 1.371, 20.632], [9.687, 8.416, 17.426], [0.729, 1.561, 23.182], [7.42, 1.564, 24.713], [1.206, 1.601, 15.37], [8.478, 8.424, 20.933], [1.98, 8.516, 19.559], [4.612, 3.19, 20.587], [2.165, 8.563, 24.713], [5.907, 10.13, 18.944], [7.088, 6.815, 22.903], [1.842, 10.312, 22.897], [4.515, 6.886, 20.615], [5.098, 8.236, 16.685], [6.071, 3.536, 19.124], [9.858, 5.067, 24.659], [9.893, 3.449, 20.532], [9.859, 8.563, 24.654], [8.565, 6.813, 24.286], [4.559, 3.32, 22.708], [9.812, 6.816, 22.698], [7.417, 5.065, 24.716], [3.31, 3.311, 24.292], [8.566, 10.313, 24.283], [5.976, 1.564, 23.192], [9.815, 10.316, 22.698], [3.312, 10.311, 24.289], [5.771, 1.505, 21.019], [7.174, 5.291, 18.462], [8.782, 9.736, 18.858], [7.141, 8.532, 19.44], [3.311, 6.811, 24.292], [5.977, 8.565, 23.191], [4.548, 10.285, 20.555], [8.616, 1.733, 20.118], [8.65, 0.973, 16.844], [4.497, 10.021, 17.074], [1.253, 7.926, 11.55], [6.124, 0.546, 16.383], [8.895, 2.491, 14.554], [10.312, 7.929, 12.873], [2.987, 6.681, 19.353], [6.64, 7.557, 15.5], [1.05, 6.233, 15.135], [0.34, 7.445, 18.862], [0.914, 10.385, 19.213], [7.304, 1.871, 18.546], [4.217, 4.6, 17.105], [8.534, 5.557, 15.435], [10.117, 2.739, 16.232], [2.226, 0.492, 12.602], [2.469, 5.08, 18.28], [0.464, 0.417, 11.403], [3.383, 1.65, 17.632], [7.0, 5.854, 16.573], [1.41, 10.206, 14.681], [4.016, 5.892, 13.044], [8.21, 3.546, 17.645], [1.692, 3.797, 16.788], [0.439, 5.152, 21.03], [4.268, 6.472, 16.415], [4.986, 6.718, 14.536], [8.556, 4.974, 20.082], [3.399, 3.058, 16.116], [2.26, 6.532, 16.678], [0.502, 9.407, 16.369], [5.905, 6.803, 19.133]]}, "run_times": ["melt and quench of 2 cells with the learned potential PET-MAD, 64 runs (174 atoms): 2,159 to 5,844 s each on 4 vCPUs (AMD EPYC, Intel Xeon).", "r²SCAN relaxation, 128 runs (174 atoms): 508 to 2,954 s each on 16 vCPUs (AMD EPYC, Intel Xeon).", "HSE06 single point, 4 runs (174 atoms): 959 to 1,443 s each on 16 vCPUs (AMD EPYC)."]}